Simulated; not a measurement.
{"formula": "Ca5(PO4)3", "space_group": "P6_3/m", "property": "relaxed structure and formation energy", "method": {"name": "r²SCAN", "program": "dft", "known_error": "On oxides and halides in our tests, it missed measured formation enthalpies by 0.07 eV per atom and volumes by 1% on average. Its competing phases and elements may have used any of our builds. Put on one zero, their energies agreed within 0.13 meV per atom in nine of ten, but about one magnetic run in fifty ended in another state."}, "notes": ["A learned potential took the relaxation's first steps, and DFT finished it. No distortion of lower symmetry was looked for, except any that an order of spins or orbitals brings, so the crystal may be unstable against one.", "The hull is built from a list of measured and predicted phases of these elements, in the same method. Most of those were relaxed by a learned potential and then loosely by DFT, which in a few left the potential's cell as it was.", "The states at the Fermi level are averaged over about 0.1 eV.", "A label such as Ca1 counts that element's sites, in the structure's order.", "The formation energy is relative to fcc Ca, black P (measured enthalpies usually start from red P or else from white P, which lies higher) and O₂ molecules.", "Our list of phases has no other structure of this formula, so none was compared.", "The relaxed crystal is itself among the listed phases, one from the Materials Project."], "structure": {"cell": {"a": 9.514, "c": 6.766}, "sites": [["Ca", "4f", "1/3", "2/3", 0.0024], ["Ca", "6h", -0.0023, 0.2499, 0.25], ["P", "6h", 0.4035, 0.3718, 0.25], ["O", "6h", 0.1522, 0.6631, 0.25], ["O", "6h", 0.5344, 0.1259, 0.25], ["O", "12i", 0.0869, 0.3474, 0.567]], "relaxed_in": "r²SCAN", "before_relaxation": {"source": "a calculated one from the Materials Project", "space_group": "P6_3/m", "cell": {"a": 9.547, "c": 6.889}, "sites": [["Ca", "4f", "1/3", "2/3", 0.0009], ["Ca", "6h", 0.0038, 0.2509, 0.25], ["P", "6h", 0.399, 0.3692, 0.25], ["O", "6h", 0.1559, 0.6714, 0.25], ["O", "6h", 0.5339, 0.122, 0.25], ["O", "12i", 0.0857, 0.3428, 0.5691]]}}, "values": {"formation_energy_eV_per_atom": -3.078, "energy_above_hull_meV_per_atom": 39, "cohesive_energy_eV_per_atom": 5.81, "band_gap_eV": 0.0, "states_at_fermi_level_per_eV_per_atom": 0.05, "unenhanced_sommerfeld_coefficient_mJ_per_K2_per_mol_of_atoms": 0.12, "density_g_per_cm3": 3.04, "volume_Å3_per_atom": 13.26, "magnetic_order": "none", "dimensions_of_bonding": 3, "is_polar": false, "nearest_neighbours_Å": {"P–O": 1.53, "Ca–O": 2.32}, "neighbours": {"Ca1": "9 O (3 at 2.39, 3 at 2.43 and 3 at 2.80 Å)", "Ca2": "6 O (5 at 2.32 to 2.48 and 1 at 2.87 Å) [3 more O at 3.44 to 3.50 Å]", "P": "4 O (1 at 1.53, 2 at 1.54 and 1 at 1.55 Å)", "O1": "1 P at 1.53 Å and 3 Ca (2 at 2.39 and 1 at 2.87 Å)", "O2": "1 P at 1.55 Å and 3 Ca (1 at 2.33 and 2 at 2.43 Å)", "O3": "1 P at 1.54 Å and 3 Ca (1 at 2.32, 1 at 2.48 and 1 at 2.80 Å)"}, "shortest_distances_of_other_pairs_Å": {"Ca–P": 3.06, "Ca–Ca": 3.35}, "lowest_mixture_of_other_formulas": [{"formula": "Ca3(PO4)2", "space_group": "R3", "share_of_atoms": 0.923, "formation_energy_eV_per_atom": -3.138, "structure_is_from": "the Materials Project"}, {"formula": "CaO", "space_group": "Fm-3m", "share_of_atoms": 0.064, "formation_energy_eV_per_atom": -3.219, "structure_is_from": "the Materials Project"}, {"formula": "Ca5P8", "space_group": "C2/m", "share_of_atoms": 0.013, "formation_energy_eV_per_atom": -1.081, "structure_is_from": "the Materials Project"}], "energy_above_that_mixture_meV_per_atom": 39}, "notes_on_the_results": {"notes": ["Through its 9 O, Ca1 shares faces with 2 Ca, edges with 6 Ca and 3 P, and corners with 3 P. Through its 6 O, Ca2 shares edges with 4 Ca and 1 P, and corners with 4 Ca (Ca–O–Ca 119°) and 4 P. Through its 4 O, P shares edges with 3 Ca, and corners with 6 Ca.", "No moments survive from a start with parallel spins.", "Its Fermi level lies about 0.8 eV above a gap of about 3.8 eV, with 2 electrons between them for every 40 atoms."]}, "run_times": {"relaxation_and_ground_state": ["The learned potential PET-MAD, first guess at the structure, which DFT may not use (40 atoms): 19 s on 4 vCPUs (AMD EPYC).", "r²SCAN single point, 2 runs (40 atoms): 14 s (45 k-points, light settings) and 52 s (36 k-points, spin-polarised) on 4 vCPUs (Intel Xeon).", "r²SCAN single point (40 atoms, 216 k-points): 3 s on one H100 GPU.", "r²SCAN single point (40 atoms, 45 k-points, spin-polarised, light settings): 13 s on 16 vCPUs (Intel Xeon).", "r²SCAN relaxation (40 atoms, 96 k-points, 6 steps): 2.0 min on 4 vCPUs (Intel Xeon Platinum 8259CL).", "r²SCAN single point with band energies (40 atoms, 96 k-points, bands at 82 k-points): 1.9 min on 4 vCPUs (Intel Xeon 6975P-C).", "Together these used 25 vCPU-minutes and 3 s of an H100."]}}